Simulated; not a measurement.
{"formula": "BaSn2O3", "space_group": "C2/c", "property": "band gap", "method": {"name": "HSE06, without phonons or spin–orbit coupling, but for the values that name the coupling", "program": "dft", "known_error": "In our tests on 31 oxides and halides of Zn, Cd, Ga, In, Ge, Sn or Sb, HSE06's gap was nearly always narrower than the measured one, by 0.55 eV on average."}, "notes": ["HSE06's band edges were sought on its k-mesh, at points where the ground state's bands lie at or near their edges, and where its own levels pointed to a narrower gap. So a place that symmetry doesn't fix is usually taken from those bands, and is only rough.", "The change that spin–orbit coupling makes to the gap is from HSE06 made self-consistent with it.", "Coordinates of k are in the reciprocal axes of the conventional cell."], "structure": {"cell": {"a": 5.69, "b": 10.822, "c": 8.15, "beta": 90.79}, "sites": [["Ba", "4e", 0, 0.0126, 0.25], ["Sn", "8f", 0.0063, 0.3238, 0.5065], ["O", "4e", 0, 0.6283, 0.25], ["O", "8f", 0.1341, 0.1419, 0.5191]], "relaxed_in": "r²SCAN", "starting_structure": "a calculated one from the Open Quantum Materials Database"}, "values": {"band_gap_eV": 1.73, "gap_type": "indirect", "valence_top_at": "near k = (0.15, 0, 0.02)", "conduction_bottom_at": "zone-boundary point k = (0.5, 0.5, −0.5)", "least_direct_gap_eV": 2.19, "least_direct_gap_at": "near k = (0.37, 0.46, 0.08)", "band_gap_with_spin_orbit_eV": 1.72, "least_direct_gap_with_spin_orbit_eV": 2.19}, "ground_state": {"method": "r²SCAN", "program": "dft", "energy_above_hull_meV_per_atom": 83, "band_gap_eV": 1.37, "band_gap_with_spin_orbit_eV": 1.37, "magnetic_order": "none"}, "notes_on_the_results": {"notes": ["The remaining notes are on the crystal's structure and ground state.", "The crystal's relaxation began in space group P-1 with 12 atoms in the primitive cell, and ended within 0.03 Å of the higher symmetry of space group C2/c."]}, "run_times": {"this_property": ["HSE06 single point with band energies, 2 runs (12 atoms): 12 s (18 k-points, bands at 3 k-points) and 23 s (75 k-points, bands at 6 k-points) on 16 vCPUs (AMD EPYC).", "HSE06+SOC single point with band energies (12 atoms, 18 k-points, bands at 3 k-points): 65 s on 16 vCPUs (AMD EPYC).", "Together these used 27 vCPU-minutes."]}}